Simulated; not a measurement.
{"formula": "Dy2Si2O7", "space_group": "P-1", "property": "elastic stiffness", "method": {"name": "r²SCAN, from the stresses under strains of about 1% with the atoms relaxed, at 0 K", "program": "our DFT code", "known_error": "In our tests of r²SCAN on semiconductors and insulators without moments, the bulk modulus was typically 6% from the measured one (167 crystals), and the shear modulus 4%, mostly too high (57)."}, "notes": ["The constants are the independent ones, in Voigt's notation, with x along a and y in the plane of a and b.", "The first three moduli are a polycrystal's, as Hill's means of Reuss's and Voigt's bounds, and they give the sound speeds and the Debye temperature. The hydrostatic bulk modulus is a single crystal's, in the limit of zero pressure. The minimum conductivity is Cahill's estimate of what vibrations alone would carry in the same solid fully disordered, at high temperature, and isn't the crystal's.", "An elastically stable crystal can still have unstable vibrations.", "With 4f held in the core, any softening from those electrons' order or their response to a strain is left out. In our tests on 19 such crystals of trivalent lanthanides, eight of them elements, the bulk modulus was typically 4% from the measured one.", "The remaining notes are on the crystal's structure and ground state.", "Dy is calculated as trivalent, with its 4f electrons held in the core, so their moment and levels are left out. Its PAW file is pslibrary's, regenerated with an added f projector that was set by agreement with VASP.", "The gap in r²SCAN is usually too narrow, but the 4f levels that are left out, above all Pr's and Tb's, can really lie inside a wide gap, and make the real one narrower still."], "structure": {"cell": {"a": 6.6, "b": 6.626, "c": 12.009, "alpha": 94.34, "beta": 89.02, "gamma": 88.16}, "sites": [["Dy", "2i", 0.0503, 0.1735, 0.3846], ["Dy", "2i", 0.1167, 0.4097, 0.1415], ["Dy", "2i", 0.325, 0.6731, 0.3908], ["Dy", "2i", 0.3706, 0.2808, 0.8672], ["Si", "2i", 0.1434, 0.8742, 0.1191], ["Si", "2i", 0.1557, 0.3505, 0.6157], ["Si", "2i", 0.3773, 0.7746, 0.9048], ["Si", "2i", 0.4886, 0.8341, 0.6747], ["O", "2i", -0.0012, 0.8347, 0.4181], ["O", "2i", 0.0018, 0.5123, 0.6856], ["O", "2i", 0.0379, 0.2715, 0.9254], ["O", "2i", 0.0731, 0.0831, 0.1878], ["O", "2i", 0.2271, 0.5952, 0.8762], ["O", "2i", 0.2303, 0.4153, 0.4954], ["O", "2i", 0.2868, 0.7188, 0.1869], ["O", "2i", 0.2872, 0.9259, 0.0105], ["O", "2i", 0.3007, 0.7922, 0.5937], ["O", "2i", 0.3501, 0.2896, 0.6857], ["O", "2i", 0.3548, 0.0115, 0.3744], ["O", "2i", 0.3798, 0.3614, 0.2883], ["O", "2i", 0.4012, 0.9314, 0.8049], ["O", "2i", 0.4148, 0.3284, 0.0536]], "relaxed_in": "r²SCAN", "starting_structure": "a measured one from the Crystallography Open Database"}, "values": {"bulk_modulus_GPa": 141, "shear_modulus_GPa": 55.8, "young_modulus_GPa": 148, "poisson_ratio": 0.33, "elastically_stable": true, "elastic_constants_GPa": {"C11": 255, "C12": 85.0, "C13": 114, "C22": 279, "C23": 69.5, "C33": 223, "C44": 30.1, "C55": 59.8, "C66": 58.3, "C14": -0.1, "C15": -21.1, "C16": -8.0, "C24": -4.1, "C25": -7.6, "C26": -1.7, "C34": 1.9, "C35": -11.8, "C36": -1.1, "C45": -11.4, "C46": -7.1, "C56": -4.1}, "density_g_per_cm3": 6.26, "hydrostatic_bulk_modulus_GPa": 139, "bulk_modulus_bounds_GPa": [139, 144], "shear_modulus_bounds_GPa": [49.5, 62.2], "universal_anisotropy_index": 1.3, "bulk_over_shear_modulus": 2.53, "young_moduli_along_x_y_z_GPa": [182, 244, 168], "linear_compressibilities_along_x_y_z_per_TPa": [2.07, 2.33, 2.79], "longitudinal_sound_speed_km_per_s": 5.87, "transverse_sound_speed_km_per_s": 2.99, "mean_sound_speed_km_per_s": 3.35, "debye_temperature_K": 437, "minimum_lattice_thermal_conductivity_W_per_m_K": 1.3}, "measured": ["Measured: density 6.06 g/cm³ (type B (triclinic), powder, 293 K, pycnometer)."], "ground_state": {"method": "r²SCAN", "program": "our DFT code", "energy_above_hull_meV_per_atom": 0, "magnetic_order_without_4f_moments": "none"}, "run_times": {"this_property": ["Our DFT code, r²SCAN relaxation in a fixed cell for the elastic constants, 13 runs (44 atoms, 40 k-points): from 30 s (3 steps) to 74 s (7 steps) on 16 vCPUs, summing to 12 min."]}}